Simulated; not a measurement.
{"formula": "WB3", "space_group": "P6_3/mmc", "property": "surface energy and work function", "of": {"face": "(1 1 -2 2)", "termination": "3 B, with 2 W at 0.33 Å beneath it as cut"}, "method": {"name": "r²SCAN on a slab", "program": "dft", "known_error": "In our r²SCAN tests, work functions were 0.2 eV too low on average and up to 0.7 (37 faces of 16 crystals), and five elements' mean surface energies within 21% of measurement; compounds' are untested."}, "notes": ["The surface stress is rough: in our test on one face of a metal, it went from 0.8 to 1.9 N/m with the mesh and the thickness.", "The slab is bare and stoichiometric. A learned potential (PET-OMat) chose its cut and starting positions, from which r²SCAN relaxed it. A reconstruction may have been missed, and no other thickness was tried.", "The values leave out spin–orbit coupling."], "values": {"surface_energy_J_per_m2": 2.96, "work_function_eV": 4.83, "tensile_surface_stress_averaged_over_directions_N_per_m": 2.0, "outer_atoms_move_out_from_slab_middle_A": {"B": {"least": -0.16, "greatest": -0.05}}}, "structure": {"cell": {"a": 5.181, "c": 6.299}, "sites": [["W", "2b", 0, 0, 0.25], ["W", "2c", "1/3", "2/3", 0.25], ["B", "12i", 0.3347, 0, 0]], "relaxed_in": "r²SCAN", "starting_structure": "a calculated one from the Open Quantum Materials Database", "slab": {"atoms": 96, "thickness_A": 12.0, "surface_cell": {"a": 8.16, "b": 8.97, "gamma": 90.0}}}, "ground_state": {"method": "r²SCAN", "program": "dft", "energy_above_hull_meV_per_atom": 11, "magnetic_order": "none"}, "notes_on_the_results": {"notes": ["The cut breaks 32.8 W–B (2.33 to 2.34 Å), 8.2 B–B (1.71 to 1.73 Å) and 8.2 W–W (2.99 to 3.15 Å) bonds per nm², for the two new faces together.", "The remaining notes are on the crystal's structure and ground state.", "The crystal lies 11 meV per atom above another structure of this formula, one built by analogy with a form of MoB₃, in space group R-3m."]}, "run_times": {"this_property": ["The learned potential PET-OMat, first guess at the structure, which DFT may not use (16 atoms): 8 s on 4 vCPUs (AMD EPYC).", "The learned potential PET-OMat, screening and relaxations of candidate slabs, 4 runs: from 43 s (at most 112 atoms, 1 face) to 5.2 min (at most 112 atoms, 12 faces) on 16 vCPUs, summing to 9.3 min.", "r²SCAN relaxation in a fixed cell, 5 runs (cell with vacuum): from 10 s (32 atoms, 49 k-points, 5 steps) to 74 s (64 atoms, 35 k-points, 8 steps) on 16 vCPUs, summing to 3.0 min.", "r²SCAN single point, 9 runs: from 4 s (16 atoms, 11×11×11 k-mesh) to 55 s (96 atoms, 49 k-points, cell with vacuum) on 16 vCPUs, summing to 4.1 min.", "Together these used 4.4 vCPU-hours.", "These runs were for 5 cuts of its faces together."]}}